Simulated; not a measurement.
{"formula": "Hg2ZnF8", "space_group": "P-1", "property": "Bader charges", "method": {"name": "r²SCAN+rVV10, with Bader's analysis of the density", "program": "our DFT code", "known_error": "In our tests on over 100 crystals, our DFT code's and VASP's mean charges of an element differed by 0.01 e in the median, and by about 0.3 e at most, in perchlorates, where our DFT code's match a calculation with all the electrons."}, "notes": ["A Bader charge is not an oxidation state: in a salt it's usually smaller, and in an alloy it also counts how the atoms share the space.", "Our own script averages the atoms' charges, and gives any maximum of the density on a bond between two like atoms of a non-metal or metalloid to those atoms.", "The values leave out spin–orbit coupling.", "The remaining notes are on the crystal's structure and ground state.", "r²SCAN+rVV10 can choose the wrong magnetic order, or give one to a crystal that really has none."], "caution": "The crystal's structure or ground state is in some doubt; see the notes after the results.", "values": {"mean_charges_e": {"Hg": 1.63, "Zn": 1.61, "F": -0.61}, "mean_basin_volumes_Å3": {"Hg": 15.4, "Zn": 8.2, "F": 13.2}}, "structure": {"cell": {"a": 4.878, "b": 5.617, "c": 5.72, "alpha": 73.11, "beta": 77.11, "gamma": 78.67}, "sites": [["Hg", "2i", 0.2984, 0.3449, 0.3383], ["Zn", "1a", 0, 0, 0], ["F", "2i", 0.2355, 0.5899, 0.56], ["F", "2i", 0.2393, 0.6575, 0.0361], ["F", "2i", 0.2501, 0.0541, 0.6645], ["F", "2i", 0.2741, 0.1149, 0.1251]], "relaxed_in": "r²SCAN+rVV10", "starting_structure": "a calculated one from the Alexandria database"}, "ground_state": {"method": "r²SCAN+rVV10", "program": "our DFT code", "energy_above_hull_meV_per_atom": 35, "magnetic_order": "antiferromagnetic"}, "notes_on_the_results": {"notes": ["The remaining notes are on the crystal's structure and ground state.", "The crystal's relaxation began in space group C2/m with 11 atoms in the primitive cell, and didn't keep that symmetry.", "In r²SCAN+rVV10, a gap as narrow as this crystal's is often half the real one, or less."]}, "run_times": {"this_property": ["Our DFT code, r²SCAN+rVV10 single point with Bader charges (22 atoms, 144 k-points, spin-polarised): 92 s on 16 vCPUs (Intel Xeon)."]}}